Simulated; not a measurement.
{"formula": "MgAl2O4", "space_group": "Fd-3m", "property": "a dopant's or impurity's charge states, levels and formation energy", "of": {"defect": "La on Al's site"}, "series": ["Guests on Al's site in MgAl2O4 (Fd-3m)", "La on Al's site in different crystals"], "results": {"r²SCAN": {"method": {"name": "r²SCAN supercell at one k-point, searched from several starting structures in PBEsol, corrected for its size, and set against HSE06's band edges, with the energies of the states that are stable or nearly so from a larger supercell of 182 atoms", "program": "VASP 6.6.1 for the supercells and the alignment of the band edges, and our DFT code for the host's permittivities, gap in HSE06 and competing phases, with our own scripts for the search, the relaxations and the size correction", "known_error": "As it's run here, against 16 measured levels of s and p elements on a site (12 in Si or Ge), this method was 0.09 eV off on average, or 7% of the gap (34% at worst), where guessing mid-gap is 31% off. That passed our mark. It gave no value for 2 more. The tests of the method as it's run here weren't blind: the calculation, and our rules for which values count, were refined after results on those cases had been seen, though nothing was fitted to them. Localised holes have come out as much as 0.8 eV too deep, which for Zn in Ga₂O₃ was 108% of the measured depth. Formation energies were checked only for 8 interstitial 3d metals in Si, and were 0.43 eV (16%) from measured ones on average, and mostly too low.", "formation_energies": "They are VASP's, all raised by 0.05 eV, which is our DFT code's difference from it on single points at a charge of 0, each with its own elements. That is because VASP's PAW files here are lighter."}, "values": {"host_band_gap_in_HSE06_eV": 7.18, "stable_charges": [1, 0], "further_charges_may_be_stable": true, "transition_levels": [{"charges": "+1/0", "rests_on": "the carrier's orbital in the distorted cell without it, which avoids self-interaction", "above_valence_band_eV": 1.17, "below_conduction_band_eV": 6.01, "kind": "hole localised at the defect"}], "formation_energy_with_fermi_level_at_valence_band_top_eV": {"+1": 3.29, "0": 4.46}, "formation_energy_with_fermi_level_in_mid_gap_eV": 4.46, "growth_for_these_energies": {"favours_the_defect": "most", "chemical_potentials_from_elements_at_0_K_eV": {"La": -1.4, "Al": -0.17}, "in_equilibrium_with": ["solid MgO from the Materials Project", "solid LaAlO₃ from the Materials Project"]}, "unpaired_electrons": {"+1": 1, "0": 0}, "capture_of_a_carrier": {"charge_before": 1, "captures": "electron", "zero_phonon_line_eV": 6.01, "relaxation_energy_eV": 0.84, "mean_phonon_energy_meV": 75, "huang_rhys_factor": 11.2, "classical_barrier_to_nonradiative_capture_eV": 7.91, "emission_peak_if_radiative_eV": 5.17, "emission_width_at_300_K_eV": 0.63}}, "bader_charges": {"method": "Bader's partition of r²SCAN's density in our DFT code, on VASP's structures and spins, in units of e. They are usually much smaller than formal charges.", "by_the_cell's_charge": {"0": {"guest": 2.02, "atom_that_it_replaces": 2.59, "nearest_neighbours": [{"element": "O", "count": 6, "mean_charge": -1.64, "in_the_perfect_crystal": -1.73}]}, "−1": {"guest": 1.59, "atom_that_it_replaces": 2.59, "nearest_neighbours": [{"element": "O", "count": 6, "mean_charge": -1.68, "in_the_perfect_crystal": -1.73}]}}}, "second_code": {"method": "Our DFT code repeated the stable states in r²SCAN as single points on VASP's structures and spins, with its own PAW files and its own energies of the elements. It then searched each for a lower electronic state, with the spin free and the atoms held. The structures, the band edges, any change in a larger supercell and any hydrogen-like estimate are taken from the first calculation, so those aren't checked. For a localised carrier only the closed shell at its structure was repeated, since its energy is taken from that.", "levels_above_valence_band": {"(+1/0)": {"VASP_eV": 1.17, "dft_eV": 1.17, "difference_as_percent_of_the_gap": 0.0}}, "formation_energy_from_the_elements_in_mid_gap": {"VASP_eV": 3.19, "dft_eV": 3.24, "difference_as_percent": 1.5}, "search_by_charge": {"0": "It found no state more than 0.05 eV lower.", "−1": "It found no state more than 0.05 eV lower."}}}, "HSE06": {"method": {"name": "HSE06 supercell at one k-point, with the atoms relaxed from where r²SCAN left them after a search in PBEsol, and also from where the other hybrid did, and corrected for its size, with r²SCAN's changes of energy in a larger supercell of 182 atoms", "program": "Our DFT code, after the semilocal runs in VASP 6.6.1, with our own scripts for the search, the relaxations and the size correction", "known_error": "As it's run here, against 18 measured levels of s and p elements on a site (13 in Si or Ge), this method was 0.08 eV off on average, or 9% of the gap (36% at worst), and mostly too high, where guessing mid-gap is 32% off. That passed our mark. The tests of the method as it's run here weren't blind: the calculation, and our rules for which values count, were refined after results on those cases had been seen, though nothing was fitted to them. It usually binds a localised hole less deeply than the study in r²SCAN does."}, "values": {"host_band_gap_eV": 7.18, "stable_charges": null, "transition_levels": [{"charges": "+1/0", "above_valence_band_eV": 0.51, "below_conduction_band_eV": 6.67}, {"charges": "0/-1", "above_valence_band_eV": null, "below_conduction_band_eV": null}], "capture_of_a_carrier": {"charge_before": 1, "captures": "electron", "zero_phonon_line_eV": 6.67, "relaxation_energy_eV": 0.88, "mean_phonon_energy_meV": 75, "huang_rhys_factor": 11.7, "classical_barrier_to_nonradiative_capture_eV": 9.47, "emission_peak_if_radiative_eV": 5.79, "emission_width_at_300_K_eV": 0.64}}}, "DD-RSH-CAM": {"method": {"name": "DD-RSH-CAM supercell at one k-point, with the atoms relaxed from where r²SCAN left them after a search in PBEsol, and also from where the other hybrid did, and corrected for its size, with r²SCAN's changes of energy in a larger supercell of 182 atoms", "program": "Our DFT code, after the semilocal runs in VASP 6.6.1, with our own scripts for the search, the relaxations and the size correction", "known_error": "As it's run here, against 16 measured levels of s and p elements on a site (13 in Si or Ge), this method was 0.10 eV off on average, or 10% of the gap (42% at worst), and mostly too high, where guessing mid-gap is 31% off. That passed our mark. It gave no value for 2 more. The tests of the method as it's run here weren't blind: the calculation, and our rules for which values count, were refined after results on those cases had been seen, though nothing was fitted to them. Localised holes have come out over 1 eV too deep, which for Li in MgO is over 150% of the measured depth."}, "values": {"host_band_gap_eV": 9.23, "stable_charges": null, "transition_levels": [{"charges": "+1/0", "above_valence_band_eV": 1.87, "below_conduction_band_eV": 7.37}, {"charges": "0/-1", "above_valence_band_eV": null, "below_conduction_band_eV": null}, {"charges": "-1/-2", "above_valence_band_eV": null, "below_conduction_band_eV": null}], "capture_of_a_carrier": {"charge_before": 1, "captures": "electron", "zero_phonon_line_eV": 7.37, "relaxation_energy_eV": 1.34, "mean_phonon_energy_meV": 72, "huang_rhys_factor": 18.6, "classical_barrier_to_nonradiative_capture_eV": 6.81, "emission_peak_if_radiative_eV": 6.03, "emission_width_at_300_K_eV": 0.78}}}}, "agreement": "This defect has no settled list of stable charges in HSE06 or DD-RSH-CAM, so the functionals aren't compared on those, or on whether it has donor or acceptor levels. The one level that can be compared is (+1/0): r²SCAN, HSE06 and DD-RSH-CAM put it 16%, 7% and 20% of the way up their gaps, and differ by 13% of the gap. Levels that aren't settled in HSE06 and DD-RSH-CAM are left out of this comparison, and may differ more. These results aren't independent: the hybrids start from r²SCAN's structures and spins, or from each other's, and try no other charge, and r²SCAN takes HSE06's band edges. At a charge of −2 their spins differ, with a net moment of 2 μB in r²SCAN, 0 μB in HSE06 and 2 μB in DD-RSH-CAM.", "formation_energy_from_the_elements_in_mid_gap": {"about": "The guest comes from its element at 0 K, and any atom that it replaces returns to its own, so no compound limits their chemical potentials. The Fermi level is in the middle of HSE06's gap, and each method has its own lowest charge there. The elements have r²SCAN's structures and magnetic orders in each method, but for weak moments and moves worth under 0.05 eV, and any change that r²SCAN found in a larger supercell is added in each. Unless it's noted otherwise, the r²SCAN and rev-vdW-DF2 values are VASP's, shifted by our DFT code's difference from it on single points in r²SCAN. The HSE06 value comes from the same code and supercells as its levels, with no dispersion forces. The rev-vdW-DF2 value comes from single points in VASP on r²SCAN's structures and spins, at each charge within 0.5 eV of the lowest in r²SCAN. HSE06's and rev-vdW-DF2's formation energies haven't been checked against measurements. HSE06's value rests on elemental La, and a hybrid is poorly suited to a metal with partly filled d bands.", "r²SCAN": {"program": "VASP, shifted towards our DFT code", "charge": 0, "energy_eV": 3.24}, "HSE06": {"program": "our DFT code", "charge": 0, "energy_eV": 3.14, "by_charge_with_fermi_level_at_valence_band_top_eV": {"+1": 2.63, "0": 3.14}}, "rev-vdW-DF2": {"program": "VASP, shifted towards our DFT code", "charge": 0, "energy_eV": 3.3}, "agreement": {"on_the_sign": "they agree", "spread_eV": 0.16, "spread_as_percent_of_the_mean_size": 5}}, "explaining_quantities": {"about": "These are for the first supercell, and the charges that came out stable, except those whose energy is only an estimate. Each functional relaxes from the last one's structure, and stops once it's predicted to gain under 8 meV more (16 in r²SCAN, after its first step), so distances may be a few hundredths of an Å off its own minimum, or still the last one's. One k-point can split bonds that should be equal, by as much as 6% for a soft centre in a narrow gap, and so a splitting of that size doesn't show a real distortion. A guest's move off its site may be false too. Orbitals are Kohn–Sham ones at the supercell's one k-point, which misses the band edges, and count from that functional's own valence-band top with no correction for the cell's charge, so they aren't transition levels. The nearest atoms needn't all be bonded.", "host_band_edges_on_r²SCAN's_structure_with_the_mean_potentials_aligned": {"r²SCAN": {"valence_band_top_eV": 0.0, "conduction_band_bottom_eV": 6.2}, "HSE06": {"valence_band_top_eV": -0.86, "conduction_band_bottom_eV": 6.32}}, "host_static_permittivity_in_r²SCAN_principal_values": [8.0, 8.0, 8.0], "r²SCAN": {"moments_and_shares": "within VASP's atomic spheres", "nearest_atoms_of_the_replaced_atom_Å": {"O": [1.92, 1.92, 1.92, 1.92, 1.92, 1.92]}, "by_charge": {"+1": {"nearest_atoms_Å": {"O": [2.22, 2.22, 2.26, 2.27, 2.27, 2.28]}, "guest_off_its_site_Å": 0.0, "largest_move_of_a_host_atom_Å": 0.38, "percent_of_the_trapped_carrier_on_the_guest": 16}, "0": {"nearest_atoms_Å": {"O": [2.29, 2.29, 2.3, 2.3, 2.31, 2.31]}, "guest_off_its_site_Å": 0.02, "largest_move_of_a_host_atom_Å": 0.42, "the_cell's_moment_μB": 0, "highest_filled_orbital": {"eV": 0.41, "percent_on_the_guest": 12}, "lowest_empty_orbital": {"eV": 6.47, "percent_on_the_guest": 35}}, "-1": {"is_settled": false, "nearest_atoms_Å": {"O": [2.31, 2.32, 2.32, 2.32, 2.39, 2.39]}, "guest_off_its_site_Å": 0.01, "largest_move_of_a_host_atom_Å": 0.54, "the_cell's_moment_μB": 1, "moment_on_the_guest_μB": 0.26, "highest_filled_orbital": {"eV": 5.64, "percent_on_the_guest": 51}, "lowest_empty_orbital": {"eV": 6.53, "percent_on_the_guest": 30}}}}, "HSE06": {"moments_and_shares": "Hirshfeld's and Voronoi's, in our DFT code", "nearest_atoms_of_the_replaced_atom_Å": {"O": [1.92, 1.92, 1.92, 1.92, 1.92, 1.92]}, "by_charge": {"+1": {"is_settled": false, "nearest_atoms_Å": {"O": [2.21, 2.22, 2.26, 2.27, 2.27, 2.28]}, "guest_off_its_site_Å": 0.01, "largest_move_of_a_host_atom_Å": 0.38, "the_cell's_moment_μB": 1, "moment_on_the_guest_μB": 0.09, "highest_filled_orbital": {"eV": 0.2, "percent_on_the_guest": 8}, "lowest_empty_orbital": {"eV": 1.17, "percent_on_the_guest": 11}}, "0": {"is_settled": false, "nearest_atoms_Å": {"O": [2.28, 2.28, 2.28, 2.28, 2.29, 2.3]}, "guest_off_its_site_Å": 0.01, "largest_move_of_a_host_atom_Å": 0.41, "the_cell's_moment_μB": 0, "highest_filled_orbital": {"eV": 0.42, "percent_on_the_guest": 9}, "lowest_empty_orbital": {"eV": 7.54, "percent_on_the_guest": 16}}, "-1": {"is_settled": false, "nearest_atoms_Å": {"O": [2.31, 2.31, 2.32, 2.32, 2.37, 2.38]}, "guest_off_its_site_Å": 0.01, "largest_move_of_a_host_atom_Å": 0.52, "the_cell's_moment_μB": 1, "moment_on_the_guest_μB": 0.36, "highest_filled_orbital": {"eV": 6.29, "percent_on_the_guest": 28}, "lowest_empty_orbital": {"eV": 7.54, "percent_on_the_guest": 16}}}}, "DD-RSH-CAM": {"moments_and_shares": "Hirshfeld's and Voronoi's, in our DFT code", "nearest_atoms_of_the_replaced_atom_Å": {"O": [1.91, 1.91, 1.91, 1.91, 1.91, 1.91]}, "by_charge": {"+2": {"is_settled": false, "nearest_atoms_Å": {"O": [2.2, 2.21, 2.25, 2.25, 2.3, 2.3]}, "guest_off_its_site_Å": 0.06, "largest_move_of_a_host_atom_Å": 0.43, "the_cell's_moment_μB": 0, "highest_filled_orbital": {"eV": -0.1, "percent_on_the_guest": 7}, "lowest_empty_orbital": {"eV": 4.22, "percent_on_the_guest": 9}}, "+1": {"is_settled": false, "nearest_atoms_Å": {"O": [2.22, 2.25, 2.27, 2.29, 2.29, 2.3]}, "guest_off_its_site_Å": 0.07, "largest_move_of_a_host_atom_Å": 0.43, "the_cell's_moment_μB": 1, "moment_on_the_guest_μB": 0.06, "highest_filled_orbital": {"eV": 0.19, "percent_on_the_guest": 8}, "lowest_empty_orbital": {"eV": 4.33, "percent_on_the_guest": 9}}, "0": {"is_settled": false, "nearest_atoms_Å": {"O": [2.28, 2.28, 2.28, 2.28, 2.29, 2.29]}, "guest_off_its_site_Å": 0.01, "largest_move_of_a_host_atom_Å": 0.41, "the_cell's_moment_μB": 0, "highest_filled_orbital": {"eV": 0.43, "percent_on_the_guest": 10}, "lowest_empty_orbital": {"eV": 9.65, "percent_on_the_guest": 16}}, "-1": {"is_settled": false, "nearest_atoms_Å": {"O": [2.31, 2.31, 2.32, 2.32, 2.38, 2.38]}, "guest_off_its_site_Å": 0.01, "largest_move_of_a_host_atom_Å": 0.53, "the_cell's_moment_μB": 1, "moment_on_the_guest_μB": 0.38, "highest_filled_orbital": {"eV": 7.09, "percent_on_the_guest": 30}, "lowest_empty_orbital": {"eV": 9.65, "percent_on_the_guest": 15}}, "-2": {"is_settled": false, "nearest_atoms_Å": {"O": [2.34, 2.34, 2.36, 2.36, 2.44, 2.47]}, "guest_off_its_site_Å": 0.19, "largest_move_of_a_host_atom_Å": 0.73, "the_cell's_moment_μB": 2, "moment_on_the_guest_μB": 0.74, "highest_filled_orbital": {"eV": 6.92, "percent_on_the_guest": 35}, "lowest_empty_orbital": {"eV": 9.76, "percent_on_the_guest": 14}}}}}, "structure": {"host": {"relaxed_in": "r²SCAN", "relaxed_by": "our DFT code", "origin_choice": 2, "cell": {"a": 8.085}, "sites": [["Mg", "8a", 0.125, 0.125, 0.125], ["Al", "16d", 0.5, 0.5, 0.5], ["O", "32e", 0.2636, 0.2636, 0.2636]], "starting_structure": "a measured one from the Crystallography Open Database"}, "defect_in_r²SCAN": {"supercell_vectors_Å": [[-8.085, -4.042, 4.042], [-4.042, 4.042, 8.085], [-4.042, 8.085, -4.042]], "the_16_nearest_atoms_from_the_guest_by_charge_Å": {"+1": [["O", 2.2, 0.22, 0.21], ["O", -2.2, -0.22, -0.21], ["O", 0.22, 0.23, 2.24], ["O", -0.23, -0.24, -2.24], ["O", 0.23, 2.25, 0.23], ["O", -0.24, -2.25, -0.23], ["Al", 2.1, 0.08, 2.17], ["Al", 0.07, 2.13, 2.14], ["Al", -2.1, -0.09, -2.18], ["Al", -0.08, -2.14, -2.15], ["Al", 2.12, 2.18, 0.07], ["Al", -2.12, -2.18, -0.08], ["Mg", -1.01, -1.03, 3.09], ["Mg", 1.0, 1.03, -3.09], ["Mg", 1.02, -3.09, 1.02], ["Mg", -1.02, 3.09, -1.03]], "0": [["O", 2.26, 0.26, 0.23], ["O", 0.23, 0.26, 2.27], ["O", -2.27, -0.23, -0.25], ["O", -0.25, -0.23, -2.27], ["O", -0.25, -2.28, -0.26], ["O", 0.24, 2.29, 0.23], ["Al", 2.12, 0.1, 2.12], ["Al", -2.13, -0.08, -2.14], ["Al", 0.07, 2.14, 2.13], ["Al", 2.14, 2.14, 0.07], ["Al", -2.16, -2.13, -0.09], ["Al", -0.09, -2.13, -2.16], ["Mg", -1.01, -1.01, 3.07], ["Mg", 1.01, -3.08, 1.01], ["Mg", 3.07, -1.01, -1.01], ["Mg", -3.09, 1.03, 0.99]], "-1, not settled": [["O", 0.24, 0.29, 2.28], ["O", 2.28, 0.3, 0.24], ["O", -2.29, -0.28, -0.25], ["O", -0.25, -0.28, -2.29], ["O", 0.32, 2.35, 0.31], ["O", -0.33, -2.35, -0.33], ["Al", 2.12, 0.09, 2.12], ["Al", -2.12, -0.08, -2.12], ["Al", -0.12, -2.14, -2.17], ["Al", -2.17, -2.14, -0.12], ["Al", 0.11, 2.15, 2.16], ["Al", 2.16, 2.15, 0.11], ["Mg", 0.99, -2.98, 0.99], ["Mg", -0.99, 3.0, -0.99], ["Mg", 3.05, -1.02, -0.97], ["Mg", -0.97, -1.02, 3.05]]}}}, "notes": {"on all the methods": ["Charges from +2 to −4 were calculated, in a supercell of 84 atoms whose images lie 9.9 Å apart. There, at one mean-value k-point, away from Γ, VASP relaxed 40 defect structures with PBEsol, and then, with r²SCAN, the best at each charge that the defect held. A relaxation stops, often at its first step in the second functional, once it is predicted to gain under 4 meV more in the first or 8 meV in the second (16 after its first step), and that gain is counted. One that runs out of steps may have up to 50 meV left. The size correction (after Kumagai and Oba) uses a static permittivity of 8.0. Of the structures in PBEsol, 12 began from random distortions, at charges of +1, 0 and −1. Where PBEsol left other forms near the best there, the lowest few were relaxed in r²SCAN too. That stage found no clearly lower state that is counted.", "An electron that might trap itself beside it wasn't sought.", "Only the nearest neighbours are listed, so longer bonds may be left out.", "Every value leaves out spin–orbit coupling, which in r²SCAN hardly changes the host's gap.", "The host was relaxed with its symmetry kept. On a coarser k-mesh that both codes took, VASP's gap with the supercell's PAW files differs from our DFT code's in HSE06 by −0.018 eV (−0.3%), and in DD-RSH-CAM by −0.079 eV (−0.9%). The conduction-band bottom is set by our DFT code's gap, so depths below it from VASP's cells would change by as much against VASP's own.", "DD-RSH-CAM's share of exact exchange comes from the electronic permittivity in r²SCAN, and wasn't made self-consistent. Fitted to the screening in the random-phase approximation on r²SCAN's bands, its inverse range is 1.50 Å⁻¹.", "The search can still miss a lower structure. In 91 settled defects of a random sample, twelve further random starting structures at each charge that they held lowered the least energy at some Fermi level by over 0.1 eV in 11, in r²SCAN's first supercell. The median of those falls was 0.4 eV (17% of the gap), and the largest 1.9 eV. Counting unstable charges too, 27 of 424 states fell by over 0.1 eV. This record's values include no such further random structures.", "To scale any error here, 0.1 eV is 1.4% of this crystal's gap in HSE06. The tests and other runs of ours that the methods' notes cite mostly used earlier builds of the programs."], "on r²SCAN": ["Aligned by the mean electrostatic potential, HSE06's valence-band top lies 0.86 eV below r²SCAN's, and its conduction-band bottom 0.11 eV above r²SCAN's, whose gap is 6.20 eV with the supercell's settings. Unless it is said below, a deep level stays put while those edges move, so its depth changes by that edge's shift.", "With r²SCAN, VASP also relaxed the states that are stable or nearly so in a larger supercell, of 182 atoms whose images lie 12.8 Å apart, and corrected them likewise. That changed their energies by −0.30 eV at +1, −0.24 eV at +1 with the hole trapped, −0.24 eV at +1 with the hole trapped in another way, −0.25 eV at 0 and −0.35 eV at −1. The results include those changes, while the structures and the relaxation that follows a capture are the first cell's. Any other charge takes the change of the nearest one that was repeated without a trapped carrier. Counting from the valence-band top, the first cell alone gave (+1/0) at 1.17 eV. Not all of that is settled. A still larger cell might move (0/−1) and the formation energy by up to as much again, either way.", "At the level (+1/0) the hole is localised on a pair of O that were 4.59 Å apart. Its energy is taken from the orbital that it empties, in the distorted cell with that orbital filled, since r²SCAN would spread it out, and moves with the valence-band top from r²SCAN to HSE06.", "At a charge of 0, it has 6 O at 2.30 Å, where Al had 6 O at 1.92 Å. At a charge of −1, with one unpaired electron and 52% of the atoms' spin on one La, it has 6 O at 2.31 to 2.39 Å, where Al had 6 O at 1.92 Å. At a charge of +1 the defect has the localised hole. It is shared by two O, which close from 4.59 to 4.44 Å and hold 34% of its orbital each.", "At a charge of +1 the defect can capture an electron from the conduction-band bottom, which frees 6.01 eV. The atoms then move, by 1.1 amu^½ Å in mass-weighted distance, and give 0.84 eV to phonons, so the emission peaks at 5.17 eV. Of that relaxation, 0.44 eV is the correction for the cell's size, mostly for the ions' polarisation beyond it. The motion and its forces are only those within the cell. By the forces that set off that motion, the phonons' mean energy is 75 meV, and so the Huang–Rhys factor is 11. That makes the band 0.59 eV wide at half its height in the cold, and 0.63 eV at 300 K. The two states' parabolas cross 7.9 eV up, which is the classical barrier to capture without light. Any error in HSE06's gap passes into these energies. Stiff modes rule the phonons' mean energy, so the Huang–Rhys factor is a lower bound. In our tests of an earlier version of this method in GaN, emission peaks were 0.15 to 0.9 eV too low, or 4 to 26% of its gap.", "Where La has a partly filled d or f shell, its levels are less sure, since r²SCAN misplaces such a shell.", "At a charge of −1 the electron settles on La, whose empty 4f levels r²SCAN puts too low, so that charge's energy and levels aren't settled. By this method a hole also traps itself in the perfect crystal, by 0.67 eV, so no more than the rest of its depth binds it to the defect. Whether a charge more negative than 0 is stable isn't known, since that turns on an energy that this method can't give.", "These numbers aren't settled, and are only for information. With the Fermi level at the valence-band top, the formation energy came out at 11.63 eV at a charge of −1, 19.36 eV at −2, 27.59 eV at −3 and 36.31 eV at −4. Counted from the valence-band top, the runs put the level (0/−1) at 7.16 eV.", "With the Fermi level at the valence-band top, the formation energy is 4.92 eV at a charge of +2. By these runs that charge is never stable, and in a larger cell the defect may not keep it.", "O₂ is taken as no richer than at 1000 K and 1 bar, and all else is at 0 K.", "The supercell's shape and volume were held, and the strain around this La reaches its images, so the formation energies may be too high or too low.", "HSE06 often makes so wide a gap too narrow, by a few tenths of an eV or, in the widest, by over 2 eV, so levels may lie further from one edge or both than is given, and one just inside the true gap may be missed. The edges' error also passes into the formation energies of charged states, and of those with a shallow or localised carrier.", "The chemical potentials rest on energies at 0 K in r²SCAN, by our DFT code, of the elements, the host and any competing phases, each relaxed within its symmetry and searched for lower magnetic states in small cells. Those phases were picked from lists of known and predicted crystals by earlier calculations and learned potentials' estimates, so one may have been missed. Unmeasured cells that seem to be only the host with a little of the guest weren't counted.", "The formation energy depends only on the difference between the two chemical potentials, and other pairs may give the same."], "on HSE06": ["Our DFT code then relaxed the perfect cell and eleven of the defect's structures in HSE06, on the same lattice. The perfect cell's atoms hardly moved. The valence-band top and the gap of 7.18 eV are HSE06's by our DFT code for the crystal's own cell, whose atoms were relaxed likewise, but on a k-mesh and with its symmetry kept. That hardly changed the gap.", "The study in r²SCAN has these doubts. At a charge of −1 the electron settles on La, whose empty 4f levels r²SCAN puts too low, so that charge's energy and levels aren't settled. By this method a hole also traps itself in the perfect crystal, by 0.67 eV, so no more than the rest of its depth binds it to the defect. Whether a charge more negative than 0 is stable isn't known, since that turns on an energy that this method can't give. The hybrid started only from its structures and what those became in the other hybrid, so a level beside a charge of −1 isn't settled here either.", "At each structure's end our DFT code searched for a lower electronic state, with the net spin free. The atoms were held in that search, so it can miss a state that is lower only once they have moved. At a charge of +2 the state that counts is that search's, with opposed moments and no net spin, and lies 0.43 eV below the state with no net spin from which the search began, which is part of its gain on relaxing. At a charge of −2 the state that counts is that search's, with opposed moments and no net spin, and lies 0.07 eV below the state with two unpaired electrons from which the search began, which is part of its gain on relaxing.", "At a charge of +2 the defect was also relaxed from the structure and spin that it has in DD-RSH-CAM, which gave no clearly lower state that it holds tightly. At a charge of +1 the defect was also relaxed from the structure and spin that it has in DD-RSH-CAM, which gave no clearly lower state that it holds tightly. At a charge of −2 the defect was also relaxed from the structure and spin that it has in DD-RSH-CAM, which gave no clearly lower state that it holds tightly.", "With r²SCAN, VASP also relaxed the states that are stable or nearly so in a larger supercell, of 182 atoms whose images lie 12.8 Å apart, and corrected them likewise. That changed their energies by −0.24 eV at +1, −0.25 eV at 0 and −0.35 eV at −1. HSE06 wasn't run in that cell, and its energies at those charges are given the same changes. A still larger cell might move a level by up to as much again, either way. Any other charge takes the change of the nearest one that was repeated without a trapped carrier. Where its own hole is spread and not trapped, that state takes the change of the one without it.", "As the Fermi level rises through the gap, the defect's charge seems to go from +1 to 0, then −1. (+1/0) lies 0.51 eV above the valence-band top and 6.67 eV below the conduction-band bottom. (0/−1) isn't settled, and came out 7.08 eV above the valence-band top and 0.10 eV below the conduction-band bottom.", "Counting from the valence-band top, the study from r²SCAN's energies, in the same gap, has (+1/0) at 1.17 eV; (0/−1) at 7.16 eV. That study's energy at a charge of +1 isn't plain r²SCAN's, whose self-interaction tends to spread a carrier. The trapped hole's energy is taken from its orbital, as calculated in the same structure without that carrier. Not all of that study's levels are settled.", "At a charge of 0, it has 6 O at 2.28 Å, where Al had 6 O at 1.92 Å. At a charge of +1, with one unpaired electron and 68% of the atoms' spin on two O, it has 6 O at 2.21 to 2.28 Å, where Al had 6 O at 1.92 Å. At a charge of −1, with one unpaired electron and 36% of the atoms' spin on one La, it has 6 O at 2.31 to 2.38 Å, where Al had 6 O at 1.92 Å.", "The defect's own relaxation in HSE06 gained 0.49 eV at +2, 0.00 eV at +1, 0.02 eV at 0, 0.01 eV at −1, 0.08 eV at −2, 0.04 eV at −3 and 0.02 eV at −4. With self-interaction taken out, the study in r²SCAN traps a hole 1.17 eV from the valence-band top, at a charge of +1. Methods can differ by half an eV or more on such a carrier, even on one structure.", "At a charge of +1 the defect can capture an electron from the conduction-band bottom, which frees 6.67 eV. The atoms then move, by 1.1 amu^½ Å in mass-weighted distance, and give 0.88 eV to phonons, so the emission peaks at 5.79 eV. Of that relaxation, 0.44 eV is the correction for the cell's size, mostly for the ions' polarisation beyond it. The motion and its forces are only those within the cell. By the forces that set off that motion, the phonons' mean energy is 75 meV, and so the Huang–Rhys factor is 12. That makes the band 0.61 eV wide at half its height in the cold, and 0.64 eV at 300 K. The two states' parabolas cross 9.5 eV up, which is the classical barrier to capture without light. Any error in HSE06's gap passes into these energies. Stiff modes rule the phonons' mean energy, so the Huang–Rhys factor is a lower bound. This hybrid's light, as it's calculated here, wasn't checked against measurement.", "Where La has a partly filled d or f shell, its levels are less sure, since its starting structures and spins come from semilocal functionals, and a hybrid too can misplace such a shell.", "HSE06 often makes so wide a gap too narrow, by a few tenths of an eV or, in the widest, by over 2 eV, so levels may lie further from one edge or both than is given, and one just inside the true gap may be missed.", "The search can miss holes that are trapped on separate anions, and the hybrid was given a further start for them only where its notes say so, on one choice of atoms. So a state with several holes may lie lower than any here, by some tenths of an eV or more, which would move or add levels on the valence band's side."], "on DD-RSH-CAM": ["Our DFT code then relaxed the perfect cell and 13 of the defect's structures in DD-RSH-CAM, on the same lattice. The perfect cell's atoms moved by up to 0.01 Å, which gained 0.05 eV, and the defect's structures were given the same moves beforehand. The valence-band top and the gap of 9.24 eV are DD-RSH-CAM's by our DFT code for the crystal's own cell, whose atoms were relaxed likewise, but on a k-mesh and with its symmetry kept. That narrowed the gap by 0.02 eV. DD-RSH-CAM's share of exact exchange falls from 100% at short range to 34% at long range, which is the inverse of the crystal's electronic permittivity, and is half way between at 0.3 Å.", "The study in r²SCAN has these doubts. At a charge of −1 the electron settles on La, whose empty 4f levels r²SCAN puts too low, so that charge's energy and levels aren't settled. By this method a hole also traps itself in the perfect crystal, by 0.67 eV, so no more than the rest of its depth binds it to the defect. Whether a charge more negative than 0 is stable isn't known, since that turns on an energy that this method can't give. The hybrid started only from its structures and what those became in the other hybrid, so a level beside a charge of −1 isn't settled here either.", "A charge of +2 isn't counted, since its last carriers may belong to the host, and stay near the defect only in so small a cell. But it may be a real state of the defect.", "At each structure's end our DFT code searched for a lower electronic state, with the net spin free. The atoms were held in that search, so it can miss a state that is lower only once they have moved. At a charge of +2 the state that counts is that search's, with opposed moments and no net spin, and lies 1.84 eV below the state with no net spin from which the search began, which is part of its gain on relaxing.", "At a charge of +2 the defect was also relaxed from the structure and spin that it has in HSE06, which gave no clearly lower state that it holds tightly. At a charge of −2 the defect was also relaxed from the structure and spin that it has in HSE06, which gave no clearly lower state that it holds tightly.", "With r²SCAN, VASP also relaxed the states that are stable or nearly so in a larger supercell, of 182 atoms whose images lie 12.8 Å apart, and corrected them likewise. That changed their energies by −0.24 eV at +1, −0.25 eV at 0 and −0.35 eV at −1. DD-RSH-CAM wasn't run in that cell, and its energies at those charges are given the same changes. A still larger cell might move a level by up to as much again, either way. Any other charge takes the change of the nearest one that was repeated without a trapped carrier. Where its own hole is spread and not trapped, that state takes the change of the one without it.", "As the Fermi level rises through the gap, the defect's charge seems to go from +2 to +1, then 0, then −1, then −2. (+2/+1) isn't settled, and came out 1.35 eV above the valence-band top and 7.88 eV below the conduction-band bottom. (+1/0) lies 1.87 eV above the valence-band top and 7.37 eV below the conduction-band bottom. (0/−1) isn't settled, and came out 8.55 eV above the valence-band top and 0.69 eV below the conduction-band bottom. (−1/−2) isn't settled, and came out 9.01 eV above the valence-band top and 0.22 eV below the conduction-band bottom.", "Counting from the valence-band top, the study from r²SCAN's energies, in HSE06's gap of 7.2 eV, has (+1/0) at 1.17 eV; (0/−1) at 7.16 eV. That puts (+1/0) 6.01 eV and (0/−1) 0.02 eV below HSE06's conduction-band bottom. That study's energy at a charge of +1 isn't plain r²SCAN's, whose self-interaction tends to spread a carrier. The trapped hole's energy is taken from its orbital, as calculated in the same structure without that carrier. Not all of that study's levels are settled.", "At a charge of 0, it has 6 O at 2.28 Å, where Al had 6 O at 1.91 Å. At a charge of +1, with one unpaired electron and 76% of the atoms' spin on one O, it has 6 O at 2.22 to 2.30 Å, where Al had 6 O at 1.91 Å. At a charge of −1, with one unpaired electron and 38% of the atoms' spin on one La, it has 6 O at 2.31 to 2.38 Å, where Al had 6 O at 1.91 Å. At a charge of +2, it has 6 O at 2.20 to 2.30 Å, where Al had 6 O at 1.91 Å. At a charge of −2, with two unpaired electrons and 37% of the atoms' spin on one La, it has 6 O at 2.34 to 2.47 Å, where Al had 6 O at 1.91 Å, and 3 O atoms have moved 0.6 to 0.7 Å away from the defect's site.", "The defect's own relaxation in DD-RSH-CAM gained 2.01 eV at +2, 0.53 eV at +1, 0.02 eV at 0, 0.02 eV at −1, 0.15 eV at −2, 0.09 eV at −3 and 0.06 eV at −4. With self-interaction taken out, the study in r²SCAN traps a hole 1.17 eV from the valence-band top, at a charge of +1. Methods can differ by half an eV or more on such a carrier, even on one structure.", "At a charge of +1 the defect can capture an electron from the conduction-band bottom, which frees 7.37 eV. The atoms then move, by 1.8 amu^½ Å in mass-weighted distance, and give 1.34 eV to phonons, so the emission peaks at 6.03 eV. Of that relaxation, 0.45 eV is the correction for the cell's size, mostly for the ions' polarisation beyond it. The motion and its forces are only those within the cell. By the forces that set off that motion, the phonons' mean energy is 72 meV, and so the Huang–Rhys factor is 19. That makes the band 0.73 eV wide at half its height in the cold, and 0.78 eV at 300 K. The two states' parabolas cross 6.8 eV up, which is the classical barrier to capture without light. Any error in DD-RSH-CAM's gap passes into these energies. Stiff modes rule the phonons' mean energy, so the Huang–Rhys factor is a lower bound. This hybrid's light, as it's calculated here, wasn't checked against measurement.", "Where La has a partly filled d or f shell, its levels are less sure, since its starting structures and spins come from semilocal functionals, and a hybrid too can misplace such a shell. That near the conduction-band bottom, and at so high a charge, (−1/−2) may not lie in the gap at all, given the error of the correction for the cell's size.", "In our tests on oxides of Zn, Cd or main-group metals, DD-RSH-CAM's gap was usually wider than the measured one, in nine of them by 0.7 eV on average. So this gap may be too wide, and levels may lie nearer one edge or both than is given.", "The search can miss holes that are trapped on separate anions, and the hybrid was given a further start for them only where its notes say so, on one choice of atoms. So a state with several holes may lie lower than any here, by some tenths of an eV or more, which would move or add levels on the valence band's side.", "This La has its usual valence at a charge of 0, so at −2 the last electrons may be trapped on the host's atoms beside it.", "This La has no valence electron left to give once the defect's charge is 0, so at +2 the further holes are on the host's atoms."]}, "run_times": ["HSE06 single point, with a search for lower states, in our DFT code, 2 runs (84 atoms): 163 to 180 s each on 8 vCPUs (AMD EPYC, Intel Xeon).", "HSE06 relaxation, with a search for lower states, in our DFT code, 12 runs (84 atoms): 75 to 3,451 s each on 8 vCPUs (AMD EPYC, Intel Xeon).", "HSE06 band edges of the host in our DFT code (14 atoms): 12 s on 16 vCPUs (AMD EPYC).", "HSE06 relaxation of the host's own cell in our DFT code (14 atoms): 20 s on 8 vCPUs (AMD EPYC).", "HSE06 band edges of the host in our DFT code (14 atoms): 80 s on 8 vCPUs (Intel Xeon).", "DD-RSH-CAM single point, with a search for lower states, in our DFT code, 2 runs (84 atoms): 207 to 335 s each on 8 vCPUs (AMD EPYC, Intel Xeon).", "DD-RSH-CAM relaxation, with a search for lower states, in our DFT code, 14 runs (84 atoms): 305 to 5,276 s each on 8 vCPUs (AMD EPYC, Intel Xeon).", "DD-RSH-CAM band edges of the host in our DFT code (14 atoms): 18 s on 16 vCPUs (AMD EPYC).", "DD-RSH-CAM relaxation of the host's own cell in our DFT code (14 atoms): 108 s on 8 vCPUs (Intel Xeon).", "DD-RSH-CAM band edges of the host in our DFT code (14 atoms): 52 s on 8 vCPUs (AMD EPYC).", "HSE06 single point of a reference in our DFT code, 2 runs (1 to 4 atoms): 11 to 67 s each on 8 vCPUs (AMD EPYC).", "r²SCAN single point, with a search for lower states, in our DFT code, 4 runs (84 atoms): 33 to 104 s each on 8 vCPUs (AMD EPYC, Intel Xeon).", "r²SCAN single point of a reference in our DFT code, 2 runs (1 to 4 atoms): 3 to 5 s each on 8 vCPUs (AMD EPYC).", "G₀W₀ of the host in our DFT code (14 atoms): 7 s on 16 vCPUs (AMD EPYC).", "G₀W₀ of a doped supercell in our DFT code (84 atoms): 46 s on 16 vCPUs (AMD EPYC)."]}